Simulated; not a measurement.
{"formula": "Ba2CaSi2O6", "space_group": "R-3m", "property": "relaxed structure and formation energy", "method": {"name": "r²SCAN", "program": "dft", "known_error": "On oxides and halides in our tests, it missed measured formation enthalpies by 0.07 eV per atom and volumes by 1% on average. Its competing phases and elements may have used any of our builds. Put on one zero, their energies agreed within 0.13 meV per atom in nine of ten, but about one magnetic run in fifty ended in another state."}, "notes": ["A learned potential took the relaxation's first steps, and DFT finished it. No distortion of lower symmetry was looked for, except any that an order of spins or orbitals brings, so the crystal may be unstable against one.", "The hull is built from a list of measured and predicted phases of these elements, in the same method. Most of those were relaxed by a learned potential and then loosely by DFT, which in a few left the potential's cell as it was.", "The formation energy is relative to bcc Ba, fcc Ca, diamond Si and O₂ molecules.", "Our list of phases has no other structure of this formula, so none was compared.", "The gap in r²SCAN is typically 20 to 30% too narrow, by our tests."], "structure": {"cell": {"a": 5.89, "c": 18.088}, "sites": [["Ba", "6c", 0, 0, 0.2546], ["Ca", "3a", 0, 0, 0], ["Si", "6c", 0, 0, 0.4367], ["O", "18h", 0.15, 0.85, 0.5948]], "relaxed_in": "r²SCAN", "before_relaxation": {"source": "a calculated one from the Alexandria database", "space_group": "R-3m", "cell": {"a": 5.956, "c": 18.277}, "sites": [["Ba", "6c", 0, 0, 0.2555], ["Ca", "3a", 0, 0, 0], ["Si", "6c", 0, 0, 0.4368], ["O", "18h", 0.1499, 0.8501, 0.5948]]}}, "values": {"formation_energy_eV_per_atom": -3.035, "energy_above_hull_meV_per_atom": 108, "cohesive_energy_eV_per_atom": 5.99, "band_gap_eV": 3.73, "gap_is_direct": false, "least_direct_gap_eV": 4.31, "density_g_per_cm3": 4.28, "volume_Å3_per_atom": 16.47, "magnetic_order": "none", "dimensions_of_bonding": 3, "is_polar": false, "nearest_neighbours_Å": {"Si–O": 1.63, "Ca–O": 2.28, "Ba–O": 2.95}, "neighbours": {"Ba": "9 O (6 at 2.95 and 3 at 3.12 Å)", "Ca": "6 O at 2.28 Å [CaO₆ octahedron]", "Si": "3 O at 1.63 Å and 1 Si at 2.29 Å [SiO₃, with angles of 109°]", "O": "1 Si at 1.63 Å, 1 Ca at 2.28 Å and 3 Ba (2 at 2.95 and 1 at 3.12 Å)"}, "shortest_distances_of_other_pairs_Å": {"Ba–Si": 3.29, "Ba–Ca": 3.69, "Ca–Si": 3.88}, "lowest_mixture_of_other_formulas": [{"formula": "Ba3CaSi2O8", "space_group": "P-3m1", "share_of_atoms": 0.849, "formation_energy_eV_per_atom": -3.288, "structure_is_from": "Alexandria"}, {"formula": "Ca2SiO4", "space_group": "Pnma", "share_of_atoms": 0.106, "formation_energy_eV_per_atom": -3.327, "structure_is_from": "the Materials Project"}, {"formula": "Si", "share_of_atoms": 0.045}], "energy_above_that_mixture_meV_per_atom": 108}, "notes_on_the_results": {"notes": ["Through its 9 O, Ba shares faces with 3 Ba, 3 Ca and 1 Si, edges with 3 Si, and corners with 6 Ba. Through its 6 O, Ca shares faces with 6 Ba, and corners with 6 Si. Through its 3 O, Si shares a face with 1 Ba, edges with 3 Ba, and corners with 3 Ca.", "No moments survive from a start with parallel spins.", "The band gap is indirect, from the zone-boundary point k = (0, 0, 1.5) to Γ. The least direct gap lies at the zone-boundary point k = (0.5, 0, 0.5). Here k is in the reciprocal axes of the conventional cell."]}, "run_times": {"relaxation_and_ground_state": ["The learned potential PET-MAD, first guess at the structure, which DFT may not use (11 atoms): 15 s on 4 vCPUs (AMD EPYC).", "r²SCAN single point, 2 runs (11 atoms): 8 s (200 k-points) and 9 s (4×4×4 k-mesh, spin-polarised) on 4 vCPUs (AMD EPYC).", "r²SCAN relaxation (11 atoms, 4×4×4 k-mesh, 6 steps): 11 s on 4 vCPUs (AMD EPYC).", "r²SCAN single point with band energies, 3 runs (11 atoms, 4×4×4 k-mesh): from 7 s (bands at 11 k-points) to 12 s (bands at 50 k-points) on 4 vCPUs (AMD EPYC), summing to 28 s.", "Together these used 4.7 vCPU-minutes."]}}